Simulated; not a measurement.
{"formula": "YAu4In", "space_group": "Cmmm", "property": "optical response and colour of a metal", "method": {"name": "r²SCAN", "program": "dft", "known_error": "In our tests on 21 metals, its reflectance near 633 nm missed the measured one by 4 percentage points in the median, but by 19 to 28 in copper, TiN and AuAl₂, and in an earlier test by 38 in VN."}, "notes": ["The spectrum is that of independent particles, without local fields or spin–orbit coupling. The free electrons' damping isn't calculated, but taken as 0.1 eV. The transitions between bands are smeared by 0.1 eV, and their lifetimes, which would smooth peaks and dips, are left out.", "A reflectance is a flat surface's at normal incidence, and the colour is that of its mirror reflection in daylight. They and ε are means over polarisations. The film is free-standing and has that mean ε, and the sunlight is AM1.5G. The sphere is far smaller than the wavelength, and a value for a range is a mean over photon energy.", "r²SCAN puts the filled d bands of Au too high, so any transitions from them begin too low, in a true metal by some tenths of an eV.", "The lowest plasmon is taken as the first energy at which ε₁ rises through zero with an ε₂ under 2, or under 5 if that zero is sharp. The strongest peak of energy loss can lie far higher. Over 8 eV ε₁ often grazes zero, so the plasmon can be many eV wide, and another zero could have counted. Its energy hasn't been tested against measurement."], "values": {"unscreened_plasma_energy_of_free_electrons_eV": 5.01, "least_unscreened_plasma_energy_over_polarisations_eV": 4.73, "polarisation_of_plasmon_and_onset": "along b", "lowest_plasmon_eV": 11.44, "interband_onset_eV": null, "reflectance_percent": {"450 nm": 57, "550 nm": 61, "633 nm": 61, "650 nm": 61}, "permittivity_at_633_nm": {"ε1": -6.7, "ε2": 21}, "interband_ε2": {"0.5 eV": 47, "0.75 eV": 47, "1 eV": 44, "1.25 eV": 34, "1.5 eV": 27, "2 eV": 20, "3 eV": 11, "5 eV": 5.7}, "plasmonic_quality_−ε1/ε2_at_633_nm": 0.32, "colour_CIELAB": {"L*": 82, "a*": -1, "b*": 3, "C*": 4}, "sunlight_absorbed_by_an_opaque_piece_percent": 36, "daylight_through_a_10_nm_film_percent": 23, "width_of_hyperbolic_range_eV": 0.0, "absorption_of_a_small_sphere_in_water_um2_per_um3": {"400 to 700 nm": 18, "700 to 1350 nm": 4.5}, "mean_interband_ε2_from_800_to_2500_nm": 40}, "structure": {"cell": {"a": 5.116, "b": 9.091, "c": 5.098}, "sites": [["Y", "2a", 0, 0, 0], ["Au", "4i", 0, 0.3333, 0], ["Au", "4j", 0, 0.1709, 0.5], ["In", "2c", 0.5, 0, 0.5]], "relaxed_in": "r²SCAN", "starting_structure": "a calculated one from the Alexandria database"}, "ground_state": {"method": "r²SCAN", "program": "dft", "energy_above_hull_meV_per_atom": 33, "magnetic_order": "none"}, "notes_on_the_results": {"notes": ["The free electrons' plasma energy is 5.01 eV (4.7 along a, 5.4 along b and 4.9 along c). The plasmon is given for light polarised along b, where the crystal conducts best. That polarisation's ε₁ first rises through zero at 5.00 eV, but with an ε₂ of 5.4 that is too damped to count as a plasmon. The lowest zero that is sharp, or has little loss, is the plasmon at 11.44 eV.", "For light polarised along b, the ε₂ of the transitions between bands is already over 1 at 0.3 eV, the lowest energy that is looked at, so no onset is given. A clear window, in which it stays under 1 just above the plasmon, is looked for only where the plasmon lies under 5 eV.", "At 633 nm, depending on the polarisation, it reflects 62% along a, 63% along b and 60% along c, a contrast of 3 points.", "The absorption of a small sphere of it in water has no strong, clear peak between 0.5 and 5 eV, but rises to 73 μm² per μm³ by 5 eV. The sphere's plasmon needs ε₁ near −3.5 and a small ε₂.", "From 5.01 eV to 6.26 eV, ε₁ is negative for one polarisation and positive for another. But to count as hyperbolic it has to be larger in size than ε₂ in both, and no such range is 0.05 eV wide. Within that stretch it comes nearest at 5.68 eV, where ε is −0.18 + 6.3i along a, 0.63 + 6.2i along b and −1.1 + 5.8i along c."]}, "run_times": {"this_property": ["r²SCAN single point with independent-particle optics (6 atoms, 560 k-points, 280-point k-mesh for the optics, 91 bands, k·p interpolation between the k-points): 50 s on 4 vCPUs (AMD EPYC)."]}}